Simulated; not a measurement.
{"material": "amorphous Zr₅₁Bi₄₉ oxide", "nominal_atomic_percent": {"Bi": 17.79, "O": 63.7, "Zr": 18.51}, "how_its_cells_were_made": "The learned potential PET-MAD-S 1.6 cooled 6 melts of about 101 atoms (starting temperature 4000 to 4400 K) at 87 to 97 K/ps, with its pressure corrected to DFT's, to 45% of their starting temperature, and then to 300 K in a few ps. VASP, in r²SCAN+rVV10 without spin, then relaxed each glass's atoms and volume at 0 K. Springs kept the hot anions from pairing. So fast a quench leaves more disorder than a real glass has, and the composition may really crystallise or unmix.", "cell": "Number 2 of 6. One cell's values scatter about the glass's.", "atoms_in_the_cell": {"Bi": 18, "O": 63, "Zr": 18}, "structure": {"method": "A learned potential's quench, last relaxed in r²SCAN+rVV10 by our DFT code.", "cubic_cell_side_angstrom": 11.393, "positions_angstrom": {"Bi": [[3.12, 5.44, 7.83], [1.06, 7.99, 4.87], [10.41, 1.13, 10.99], [8.07, 3.17, 9.14], [6.97, 6.77, 8.02], [1.06, 9.67, 1.73], [4.26, 1.01, 7.11], [0.24, 4.77, 5.45], [5.0, 8.6, 10.45], [9.32, 10.68, 2.97], [3.14, 0.78, 1.28], [7.21, 10.9, 8.46], [10.77, 5.3, 8.74], [5.92, 8.63, 2.5], [9.57, 8.75, 10.77], [0.79, 4.27, 0.28], [7.54, 6.15, 0.16], [6.48, 1.1, 3.69]], "O": [[11.06, 6.69, 7.23], [4.71, 2.9, 6.14], [2.31, 2.2, 2.66], [4.41, 11.12, 2.82], [0.87, 6.0, 10.12], [8.78, 9.53, 8.58], [5.55, 0.12, 5.56], [4.97, 2.5, 3.45], [5.82, 6.71, 9.87], [5.1, 6.58, 6.86], [10.21, 3.83, 6.66], [1.69, 9.95, 10.97], [2.59, 7.17, 3.52], [0.16, 8.03, 0.57], [7.83, 5.02, 2.79], [4.92, 1.65, 0.61], [10.62, 10.72, 1.33], [0.18, 9.75, 6.57], [2.56, 2.12, 10.78], [5.3, 4.67, 0.86], [2.96, 4.67, 0.16], [1.19, 4.29, 7.86], [11.12, 2.31, 1.41], [1.15, 5.69, 1.86], [11.23, 2.69, 9.7], [3.42, 10.33, 6.81], [10.32, 3.53, 3.99], [7.57, 8.13, 3.55], [10.25, 6.24, 3.98], [3.13, 7.59, 0.37], [4.69, 8.58, 5.0], [11.18, 8.52, 3.08], [1.25, 2.88, 4.94], [8.95, 8.05, 5.98], [1.8, 1.1, 7.61], [7.76, 11.19, 1.54], [6.59, 8.03, 0.56], [5.07, 6.7, 2.71], [8.82, 6.9, 9.89], [10.04, 4.85, 1.18], [2.03, 9.84, 4.62], [5.73, 5.1, 4.68], [3.63, 3.46, 8.88], [10.57, 0.94, 6.05], [7.06, 2.61, 1.98], [11.15, 8.47, 9.31], [3.02, 0.96, 5.26], [3.16, 8.07, 8.95], [5.8, 9.01, 8.29], [6.6, 4.59, 8.2], [7.44, 2.82, 4.71], [7.81, 2.38, 7.17], [3.04, 4.84, 5.74], [8.81, 2.32, 0.32], [7.94, 5.41, 6.05], [9.39, 1.41, 3.4], [0.41, 0.14, 3.84], [3.66, 4.67, 3.24], [8.39, 0.95, 9.74], [2.71, 7.29, 6.29], [6.35, 10.86, 10.4], [6.3, 2.68, 10.18], [9.05, 7.38, 1.15]], "Zr": [[7.0, 1.11, 0.16], [4.37, 3.34, 10.84], [9.02, 3.36, 2.2], [0.3, 1.99, 3.3], [10.71, 6.69, 2.02], [4.11, 8.52, 7.18], [3.29, 3.07, 4.53], [3.25, 6.05, 1.67], [1.71, 2.53, 8.92], [6.51, 3.96, 6.22], [9.32, 2.38, 5.62], [1.58, 8.12, 10.3], [5.88, 4.28, 2.74], [10.22, 8.59, 7.41], [4.11, 6.42, 4.75], [1.01, 0.05, 5.88], [3.95, 10.46, 4.65], [8.42, 6.67, 4.6]]}}, "density": {"method": "The volume that VASP's r²SCAN+rVV10 gave after the learned potential's quench.", "known_error": "It was 4% from the measured density (root mean square) in 45 oxide glasses and dense films.", "g_per_cm3": 7.2}, "thermal_conductivity": {"method": "Calculated by the harmonic theory of Allen and Feldman, in r²SCAN+rVV10 without spin, by our plane-wave PAW DFT code. That relaxed the cell's atoms again at its volume, to 0.003 eV/Å, and found its force constants by perturbation theory, at 500 eV and Γ. They were interpolated to 4×4×4 wavevectors, with the long-ranged forces of the Born charges. A mode's diffusivity sums its couplings to the others by the heat flux, and we gave that sum's delta function a Gaussian's standard deviation of 0.96 meV, which is four spacings of the lower half of the modes. The modes have Bose–Einstein statistics, and the structure is frozen at every temperature. Anharmonicity, the long free paths of sound waves, any electrons' heat and a film's interfaces are left out.", "known_error": "It usually reads low, and it failed its check on films. For about 55 bulk oxide glasses at room temperature, it gave a median 0.8 of the measured value, and 0.65 to 1.1 for eight in ten. About a quarter of those were measured as diffusivities, which we multiplied by our own heat capacities. For 19 oxide and nitride films the median was 0.8 too, but that range was 0.5 to 1.6, and it predicted the changes between one laboratory's films no better than assuming none. In–Zn and In–Ga–Zn oxides read 0.45 to 0.75, and no oxide of Hf or Zr could be checked. Other temperatures are nearly unchecked, and the cold values can be much lower still, as Si₃N₄'s was at 100 K.", "at_300_k_w_per_m_k": 0.68, "along_x_y_and_z_at_300_k_w_per_m_k": [0.701, 0.619, 0.718], "by_temperature_w_per_m_k": {"100 K": 0.341, "150 K": 0.473, "200 K": 0.568, "250 K": 0.634, "300 K": 0.68, "400 K": 0.734, "500 K": 0.764, "600 K": 0.781}}, "dielectric_response": {"method": "Perturbation theory in r²SCAN+rVV10 by our DFT code, on a shifted 2×2×2 mesh, with the ions' part from the harmonic modes at Γ. One soft mode can dominate that part in a cell.", "known_error": "These weren't themselves checked against measurements. In 356 oxide cells both constants were a median 2% above those of a method in VASP, whose static constant erred by about 25% against measured oxides. That one was 1.6 to 1.8 times too high for five of nine films with much La or Zr, and only 0.4 to 0.6 of the four highest measured constants, those of Nb₂O₅, SrTa₂O₆, LaLuO₃ and a bismuth borate.", "electronic_dielectric_constant": 5.06, "static_dielectric_constant": 28.9, "mean_born_charges_e": {"Bi": 4.09, "O": -2.66, "Zr": 5.21}}, "run_times": ["r²SCAN+rVV10 relaxation, perturbation theory with a field and Allen–Feldman sums in our DFT code (99 atoms): 655 s on 16 vCPUs (AMD EPYC)."]}